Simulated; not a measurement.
{"formula": "RuPdAl2", "space_group": "Fm-3m", "property": "relaxed structure and formation energy", "method": {"name": "r²SCAN", "program": "dft", "known_error": "On alloys and other crystals with few anions or none in our tests, it missed measured formation enthalpies by 0.05 eV per atom and volumes by 1.5% on average. Its competing phases and elements may have used any of our builds. Put on one zero, their energies agreed within 0.13 meV per atom in nine of ten, but about one magnetic run in fifty ended in another state."}, "notes": ["A learned potential took the relaxation's first steps, and DFT finished it. No distortion of lower symmetry was looked for, except any that an order of spins or orbitals brings, so the crystal may be unstable against one.", "The hull is built from a list of measured and predicted phases of these elements, in the same method. Most of those were relaxed by a learned potential and then loosely by DFT, which in a few left the potential's cell as it was.", "In our tests the cohesive energies of 22 transition metals missed by 0.4 eV per atom on average, and a compound carries its elements' errors in proportion.", "The states at the Fermi level are averaged over about 0.1 eV.", "The formation energy is relative to hcp Ru, fcc Pd (ferromagnetic in r²SCAN, unlike the real metal; the moments lower that metal by about 10 meV per Pd atom) and fcc Al.", "The relaxed crystal is itself among the listed phases, one from the Materials Project."], "values": {"formation_energy_eV_per_atom": -0.847, "energy_above_hull_meV_per_atom": 56, "cohesive_energy_eV_per_atom": 5.24, "band_gap_eV": 0.0, "states_at_fermi_level_per_eV_per_atom": 0.36, "unenhanced_sommerfeld_coefficient_mJ_per_K2_per_mol_of_atoms": 0.84, "density_g_per_cm3": 8.02, "volume_Å3_per_atom": 13.53, "magnetic_order": "none", "dimensions_of_bonding": 3, "is_polar": false, "nearest_neighbours_Å": {"Pd–Al": 2.6, "Ru–Al": 2.6}, "neighbours": {"Ru": "8 Al at 2.60 Å and 6 Pd at 3.00 Å", "Pd": "8 Al at 2.60 Å and 6 Ru at 3.00 Å", "Al": "4 Ru at 2.60 Å, 4 Pd at 2.60 Å and 6 Al at 3.00 Å"}, "lowest_mixture_of_other_formulas": [{"formula": "Ru2PdAl3", "space_group": "Cmmm", "share_of_atoms": 0.75, "formation_energy_eV_per_atom": -0.881, "structure_is_by_analogy": true}, {"formula": "PdAl", "space_group": "P2_13", "share_of_atoms": 0.25, "formation_energy_eV_per_atom": -0.926, "structure_is_from": "the Materials Project"}], "energy_above_that_mixture_meV_per_atom": 45}, "structure": {"cell": {"a": 6.005}, "sites": [["Ru", "4a", 0, 0, 0], ["Pd", "4b", 0.5, 0.5, 0.5], ["Al", "8c", 0.25, 0.25, 0.25]], "relaxed_in": "r²SCAN", "before_relaxation": {"source": "a calculated one from the Alexandria database", "space_group": "Fm-3m", "cell": {"a": 6.052}, "sites": [["Ru", "4a", 0, 0, 0], ["Pd", "4b", 0.5, 0.5, 0.5], ["Al", "8c", 0.25, 0.25, 0.25]]}}, "notes_on_the_results": {"notes": ["The crystal lies 56 meV per atom above another structure of this formula, one from Alexandria in space group P4/mmm. That structure has a formation energy of −0.903 eV per atom and 13.7 Å³ per atom, and is listed with 4 atoms in its primitive cell. On its own mesh of k-points, that structure's gap is zero in r²SCAN.", "No lower state came from starting with parallel or opposed spins."]}, "run_times": {"relaxation_and_ground_state": ["The learned potential PET-MAD, first guess at the structure, which DFT may not use (4 atoms): 15 s on 4 vCPUs (Intel Xeon).", "r²SCAN single point, 8 runs: from 4 s (4 atoms, 864 k-points, light settings) to 13 s (8 atoms, 432 k-points, spin-polarised, light settings) on 4 vCPUs (AMD EPYC), summing to 51 s.", "r²SCAN relaxation, 2 runs (4 atoms, 4 steps): 6 s (9×9×9 k-mesh) and 10 s (16×16×16 k-mesh) on 4 vCPUs (AMD EPYC).", "r²SCAN single point with band energies (4 atoms, 9×9×9 k-mesh, bands at 145 k-points): 4 s on 4 vCPUs (AMD EPYC).", "Together these used 5.7 vCPU-minutes."]}}